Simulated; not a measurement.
{"formula": "Ca2HfTiO6", "space_group": "P2_1/c", "property": "Seebeck coefficient against doping and temperature", "of": {"carriers": "electrons"}, "method": {"name": "Boltzmann equation at a constant relaxation time, on HSE06's bands with spin–orbit coupling, as our own script fitted them to its levels and r²SCAN's", "program": "The DFT code and BoltzTraP2 26.3.1", "known_error": "In our only tests with gaps over 1 eV in r²SCAN, on three oxides and TiCoSb, whose gaps reach 2.2 eV, it fell short of all 14 measured coefficients, typically by a third."}, "notes": ["BoltzTraP2 interpolated the bands from 186 k-points that symmetry leaves distinct, and misses further points near the edges by about 3 meV.", "Each mass is that of one parabolic band with as many electrons and the same conductivity or Seebeck coefficient.", "The values without an axis are for grains of all orientations side by side. In so low a symmetry the axes are the conductivity's principal ones, which are found anew at each doping and temperature.", "While one sign of carrier conducts, the coefficient depends on how the relaxation time changes with energy, and not on its length. The second set of values has scattering in proportion to the density of states, which in doped crystals missed measurements by more, nearly always falling short, and sometimes had the wrong sign.", "Doping only moves the Fermi level in the static crystal's bands, which is crude at 10²¹ per cm³. Phonon drag and polarons are left out, and whether the crystal can be so doped or so heated isn't calculated.", "The remaining notes are on the crystal's structure and ground state.", "In a wide-gap oxide of Ti, V, Nb, Ta, Mo or W, the gap in r²SCAN is typically 0 to 15% below the measured edge of absorption, by our tests."], "caution": "Some of these results are doubtful; see the notes after them.", "values": {"net_doping_per_cm3": [1e+18, 1e+19, 1e+20, 1e+21], "seebeck_coefficient_microvolt_per_K": {"300 K": [-549, -357, -204, -108], "600 K": [-721, -524, -334, -165], "900 K": [-784, -585, -389, -200]}, "seebeck_coefficient_with_scattering_by_density_of_states_microvolt_per_K": {"300 K": [-434, -240, -79, -54], "600 K": [-577, -380, -198, -96], "900 K": [-671, -473, -282, -134]}, "seebeck_coefficient_by_axis_microvolt_per_K": {"best conducting": {"300 K": [-555, -362, -206, -101], "600 K": [-717, -519, -328, -159], "900 K": [-777, -579, -382, -206]}, "second": {"300 K": [-545, -353, -204, -114], "600 K": [-726, -529, -339, -170], "900 K": [-789, -591, -394, -195]}, "third": {"300 K": [-546, -354, -202, -109], "600 K": [-721, -523, -334, -166], "900 K": [-784, -586, -389, -201]}}, "conductivity_over_relaxation_time_1e18_per_ohm_m_s": {"300 K": [0.025, 0.24, 2.3, 22], "600 K": [0.022, 0.22, 2.2, 21], "900 K": [0.02, 0.2, 2.0, 19]}, "conductivity_over_relaxation_time_by_axis_1e18_per_ohm_m_s": {"best conducting": {"300 K": [0.027, 0.26, 2.6, 24], "600 K": [0.024, 0.24, 2.3, 22], "900 K": [0.021, 0.21, 2.1, 21]}, "second": {"300 K": [0.025, 0.25, 2.3, 22], "600 K": [0.022, 0.22, 2.2, 22], "900 K": [0.021, 0.21, 2.1, 20]}, "third": {"300 K": [0.022, 0.22, 2.1, 19], "600 K": [0.019, 0.19, 1.9, 18], "900 K": [0.018, 0.18, 1.8, 17]}}, "fermi_level_above_the_conduction_band_bottom_eV": {"300 K": [-0.09, -0.03, 0.05, 0.16], "600 K": [-0.26, -0.14, -0.02, 0.14], "900 K": [-0.47, -0.29, -0.11, 0.1]}, "conductivity_mass_in_electron_masses": {"300 K": [1.1, 1.2, 1.2, 1.3], "600 K": [1.3, 1.3, 1.3, 1.4], "900 K": [1.4, 1.4, 1.4, 1.5]}, "seebeck_mass_in_electron_masses": {"300 K": [1.5, 1.6, 2.1, 3.9], "600 K": [2.9, 2.9, 3.1, 3.5], "900 K": [3.1, 3.2, 3.2, 3.2]}, "highest_power_factor_over_relaxation_time_1e10_W_per_m_K2_s": {"300 K": 25, "600 K": 56, "900 K": 78}, "doping_at_that_power_factor_per_cm3": {"300 K": 1e+21, "600 K": 1e+21, "900 K": 1e+21}, "seebeck_coefficient_at_that_power_factor_microvolt_per_K": {"300 K": -108, "600 K": -165, "900 K": -200}, "gap_of_these_bands_eV": 4.6}, "structure": {"cell": {"a": 5.458, "b": 5.6, "c": 9.501, "beta": 124.85}, "sites": [["Ca", "4e", 0.2618, 0.0479, 0.7501], ["Hf", "2a", 0, 0, 0], ["Ti", "2d", 0.5, 0, 0.5], ["O", "4e", 0.1656, 0.0288, 0.2572], ["O", "4e", 0.2587, 0.6991, 0.0477], ["O", "4e", 0.3524, 0.2117, 0.0489]], "relaxed_in": "r²SCAN", "starting_structure": "a calculated one from the Alexandria database"}, "ground_state": {"method": "r²SCAN", "program": "dft", "energy_above_hull_meV_per_atom": 12, "magnetic_order": "none"}, "notes_on_the_results": {"notes": ["The bands are r²SCAN's, corrected by a fit to HSE06's own levels at 38 k-points. Near the edges the fit misses a point that is left out of it by about 5 meV, on average.", "The bands have a gap of 4.60 eV, against a gap of 3.44 eV in r²SCAN with spin–orbit coupling.", "Within 0.3 eV of their bottom, the conduction bands have minima at Γ (one valley), at Γ (one valley, 0.08 eV higher), at the zone-boundary point k = (0.5, 0.5, −0.5) (one valley, 0.15 eV higher) and at Γ (one valley, 0.17 eV higher). Here k is in the reciprocal axes of the conventional cell. Valleys with a barrier of under 15 meV between them count as one.", "The highest power factor is sought among the dopings of 10¹⁷ to 10²¹ per cm³ that give the coefficient the carriers' own sign, and leave the Fermi level within 0.5 eV of the gap. At 300, 600 and 900 K it is still rising at one of those limits."]}, "run_times": {"this_property": ["r²SCAN+SOC single point with band energies, 5 runs (20 atoms, 36 k-points): from 12 s (bands at 8 k-points) to 94 s (bands at 75 k-points) on 16 vCPUs, summing to 4.0 min.", "Gaussian-process model of a hybrid's correction to the bands, 3 runs: 2 to 3 s each on 4 vCPUs (AMD EPYC), summing to 7 s.", "HSE06+SOC single point with band energies, 3 runs (20 atoms, 18 k-points, light settings): from 95 s (bands at 12 k-points) to 2.2 min (bands at 9 k-points) on 32 vCPUs (Intel Xeon), summing to 5.7 min.", "BoltzTraP2, band interpolation and Boltzmann transport (20 atoms, 20 bands, 186 irreducible k-points): 10 s on 4 vCPUs (AMD EPYC).", "BoltzTraP2, band interpolation and search for valleys (20 atoms, 20 bands, 186 irreducible k-points): 5 s on 4 vCPUs (AMD EPYC).", "Together these used 4.1 vCPU-hours."]}}